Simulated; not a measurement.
{"formula": "Sc3In", "space_group": "P6_3/mmc", "property": "sound speeds, the Debye temperature, and rough estimates of the thermal conductivity", "method": {"name": "Christoffel's equation for sound, starting from the crystal as relaxed in vdW-DF2", "program": "VASP 6.6.1", "run_in": "vdW-DF2", "by_quantity": ["Debye temperature, longitudinal speed of sound, transverse speed of sound: vdW-DF2, from the elastic constants"], "in_general": "The elastic constants, from strained cells in the ground state's own method, give the speeds and the Debye temperature. Cahill's model gives the conductivity of a glass, and Slack's formula a rough one for the crystal, with no scattering calculated and the anharmonicity guessed from Poisson's ratio. In our test on 51 measured crystals, with r²SCAN's elastic constants, Slack's was typically off by a factor of 2.6, either way. The ground state's own program gives the stresses. Our own scripts fit the elastic constants to them, and apply the published formulas."}, "values": {"longitudinal_sound_speed_of_a_polycrystal_in_km/s": 4.91, "shear_sound_speed_of_a_polycrystal_in_km/s": 2.81, "Debye_mean_of_the_sound_speeds_in_km/s": 3.12, "highest_sound_speed_in_any_direction_in_km/s": 4.95, "lowest_sound_speed_in_any_direction_in_km/s": 2.72, "acoustic_impedance_of_a_polycrystal_in_MRayl": 21.1, "Debye_temperature_from_the_elastic_constants_in_K": 322, "least_lattice_thermal_conductivity_at_300_K_by_Cahill's_model_in_W/(m_K)": 0.65, "lattice_thermal_conductivity_at_300_K_by_Slack's_formula_in_W/(m_K)": null}, "structure": {"cell": {"a": 6.486, "c": 5.293}, "sites": [["Sc", "6h", 0.8328, 0.6656, 0.25], ["In", "2c", "1/3", "2/3", 0.25]], "relaxed_in": "vdW-DF2", "starting_structure": "a measured one from the Crystallography Open Database"}, "notes_on_the_results": {"notes": ["Sound, from the elastic constants by VASP's vdW-DF2: in a polycrystal 4.91 km/s lengthwise and 2.81 in shear, from a bulk modulus of 58.5 GPa, a shear modulus of 33.9 GPa and a density of 4.30 g/cm³. Its acoustic impedance is 21.1 MRayl.", "The three waves' speeds in km/s are 4.87, 2.91 and 2.72 along a; 4.88, 2.91 and 2.91 along c. Over all directions they range from 2.72 to 4.95.", "Debye temperature: 322 K, from a mean speed of 3.12 km/s, which is over the single crystal's directions and weights the slowest waves most.", "Cahill's model gives 0.65 W/(m K) at 300 K for the conductivity that its lattice would have as a glass, which is roughly the least that it could have.", "In vdW-DF2 it is a metal, whose electrons carry and scatter heat, so Slack's estimate is left out."]}, "run_times": {"this_calculation": ["The learned potential PET-OMat, finite-difference Hessian to precondition DFT's relaxation, 5 runs (8 atoms): 10 to 11 s each on 4 vCPUs (Intel Xeon), summing to 54 s.", "VASP, vdW-DF2 relaxation in a fixed cell for the elastic constants, 5 runs (8 atoms, 1,573 k-points, spin-polarised): from 11 min (2 steps) to 95 min (3 steps) on 16 vCPUs, summing to 3.5 h.", "Together these used 56 vCPU-hours."]}}